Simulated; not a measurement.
{"formula": "C7H12N2O6", "space_group": "P2_1", "property": "electric field gradients and quadrupole couplings", "method": {"name": "r²SCAN+rVV10", "program": "dft", "known_error": "In our tests on 74 crystals, 83 quadrupole couplings of various elements lay typically 10% from the measured ones, and within 25% four times in five, though small ones can be far off."}, "notes": ["The gradients are for atoms at rest. Vzz is the tensor's principal value of largest size. A coupling is the size of eQVzz/h, for the isotope's tabulated quadrupole moment Q (Stone, IAEA, INDC(NDS)-0833, 2021). A site's number counts its element's sites in the structure's order.", "Our tests had no ²H, and no ¹⁴N in a molecule. Where water or a CH₃, NH₃ or NH₄ group turns, a measured coupling is an average, and can be far smaller.", "The remaining notes are on the crystal's structure and ground state.", "In a crystal of molecules, the gap in r²SCAN+rVV10 was typically 35 to 45% narrower than by G₀W₀ in our tests."], "caution": "Some of these results are doubtful; see the notes after them.", "values": {"sites": {"C1": {"Vzz_1e21_V_per_m2": 3.8, "asymmetry": 0.31}, "C2": {"Vzz_1e21_V_per_m2": 3.86, "asymmetry": 0.37}, "C3": {"Vzz_1e21_V_per_m2": 3.34, "asymmetry": 0.34}, "C4": {"Vzz_1e21_V_per_m2": 3.38, "asymmetry": 0.33}, "C5": {"Vzz_1e21_V_per_m2": 3.31, "asymmetry": 0.35}, "C6": {"Vzz_1e21_V_per_m2": -3.38, "asymmetry": 0.69}, "C7": {"Vzz_1e21_V_per_m2": 1.21, "asymmetry": 0.06}, "H1": {"Vzz_1e21_V_per_m2": 2.54, "asymmetry": 0.02, "isotope": "2H", "quadrupole_coupling_size_MHz": 0.176, "highest_NQR_line_MHz": 0.133}, "H2": {"Vzz_1e21_V_per_m2": 3.23, "asymmetry": 0.17, "isotope": "2H", "quadrupole_coupling_size_MHz": 0.223, "highest_NQR_line_MHz": 0.177}, "H3": {"Vzz_1e21_V_per_m2": 2.51, "asymmetry": 0.04, "isotope": "2H", "quadrupole_coupling_size_MHz": 0.173, "highest_NQR_line_MHz": 0.132}, "H4": {"Vzz_1e21_V_per_m2": 2.59, "asymmetry": 0.04, "isotope": "2H", "quadrupole_coupling_size_MHz": 0.179, "highest_NQR_line_MHz": 0.136}, "H5": {"Vzz_1e21_V_per_m2": 3.2, "asymmetry": 0.15, "isotope": "2H", "quadrupole_coupling_size_MHz": 0.221, "highest_NQR_line_MHz": 0.174}, "H6": {"Vzz_1e21_V_per_m2": 2.27, "asymmetry": 0.06, "isotope": "2H", "quadrupole_coupling_size_MHz": 0.157, "highest_NQR_line_MHz": 0.12}, "H7": {"Vzz_1e21_V_per_m2": 1.69, "asymmetry": 0.19, "isotope": "2H", "quadrupole_coupling_size_MHz": 0.117, "highest_NQR_line_MHz": 0.093}, "H8": {"Vzz_1e21_V_per_m2": 3.24, "asymmetry": 0.12, "isotope": "2H", "quadrupole_coupling_size_MHz": 0.224, "highest_NQR_line_MHz": 0.175}, "H9": {"Vzz_1e21_V_per_m2": 2.74, "asymmetry": 0.03, "isotope": "2H", "quadrupole_coupling_size_MHz": 0.189, "highest_NQR_line_MHz": 0.143}, "H10": {"Vzz_1e21_V_per_m2": 2.79, "asymmetry": 0.04, "isotope": "2H", "quadrupole_coupling_size_MHz": 0.193, "highest_NQR_line_MHz": 0.147}, "H11": {"Vzz_1e21_V_per_m2": 3.39, "asymmetry": 0.11, "isotope": "2H", "quadrupole_coupling_size_MHz": 0.234, "highest_NQR_line_MHz": 0.182}, "H12": {"Vzz_1e21_V_per_m2": 2.76, "asymmetry": 0.02, "isotope": "2H", "quadrupole_coupling_size_MHz": 0.19, "highest_NQR_line_MHz": 0.144}, "O1": {"Vzz_1e21_V_per_m2": -13.7, "asymmetry": 0.43, "isotope": "17O", "quadrupole_coupling_size_MHz": 8.51, "highest_NQR_line_MHz": 2.47}, "O2": {"Vzz_1e21_V_per_m2": -12.4, "asymmetry": 0.59, "isotope": "17O", "quadrupole_coupling_size_MHz": 7.67, "highest_NQR_line_MHz": 2.17}, "O3": {"Vzz_1e21_V_per_m2": -12.0, "asymmetry": 0.52, "isotope": "17O", "quadrupole_coupling_size_MHz": 7.45, "highest_NQR_line_MHz": 2.13}, "O4": {"Vzz_1e21_V_per_m2": -12.3, "asymmetry": 0.63, "isotope": "17O", "quadrupole_coupling_size_MHz": 7.6, "highest_NQR_line_MHz": 2.14}, "O5": {"Vzz_1e21_V_per_m2": 12.6, "asymmetry": 0.1, "isotope": "17O", "quadrupole_coupling_size_MHz": 7.8, "highest_NQR_line_MHz": 2.34}, "O6": {"Vzz_1e21_V_per_m2": -12.0, "asymmetry": 0.89, "isotope": "17O", "quadrupole_coupling_size_MHz": 7.43, "highest_NQR_line_MHz": 2.0}, "N1": {"Vzz_1e21_V_per_m2": -5.84, "asymmetry": 0.33, "Vzz_axis": "at 87° to the line to its nearest atom, an H", "isotope": "14N", "quadrupole_coupling_size_MHz": 2.89, "highest_NQR_line_MHz": 2.4}, "N2": {"Vzz_1e21_V_per_m2": 2.72, "asymmetry": 0.09, "Vzz_axis": "towards a neighbouring C", "isotope": "14N", "quadrupole_coupling_size_MHz": 1.34, "highest_NQR_line_MHz": 1.04}}}, "structure": {"cell": {"a": 6.136, "b": 6.199, "c": 12.677, "beta": 102.15}, "sites": [["C", "2a", 0.0255, 0, 0.1253], ["C", "2a", 0.0125, 0.3085, 0.4417], ["C", "2a", 0.1601, 0.2954, 0.5504], ["C", "2a", 0.1751, 0.6127, 0.8463], ["C", "2a", 0.2123, 0.326, 0.3933], ["C", "2a", 0.3508, 0.3055, 0.5004], ["C", "2a", 0.3867, 0.5417, 0.9233], ["H", "2a", -0.0025, 0.8904, 0.8019], ["H", "2a", 0.0717, 0.8206, 0.2628], ["H", "2a", 0.1266, 0.8935, 0.9335], ["H", "2a", 0.1852, 0.5818, 0.7628], ["H", "2a", 0.2598, 0.7684, 0.1799], ["H", "2a", 0.2749, 0.9334, 0.836], ["H", "2a", 0.3401, 0.8009, 0.5158], ["H", "2a", 0.3591, 0.165, 0.7319], ["H", "2a", 0.3729, 0.5688, 1.0068], ["H", "2a", 0.4145, 0.3703, 0.9125], ["H", "2a", 0.4557, 0.4878, 0.2551], ["H", "2a", 0.4692, 0.1293, 0.0922], ["O", "2a", 0.0842, 0.054, 0.0414], ["O", "2a", 0.132, 0.2811, 0.6443], ["O", "2a", 0.1917, 0.8044, 0.595], ["O", "2a", 0.2448, 0.3503, 0.3005], ["O", "2a", 0.438, 0.798, 0.4583], ["O", "2a", 0.4687, 0.0862, 0.7862], ["N", "2a", 0.1206, 0.8456, 0.192], ["N", "2a", 0.1424, 0.8488, 0.8565]], "relaxed_in": "r²SCAN+rVV10", "starting_structure": "a measured one from the Crystallography Open Database"}, "ground_state": {"method": "r²SCAN+rVV10", "program": "dft", "energy_above_hull_meV_per_atom": 184, "magnetic_order": "none"}, "notes_on_the_results": {"notes": ["By Löwdin's projections, N1's p orbital along the axis of Vzz holds 1.61 electrons, and the two across it 1.30 each on average; N2's p orbital along the axis of Vzz holds 1.26 electrons, and the two across it 1.42 each on average. These counts move charge from anions to cations, so they compare only between sites with like neighbours, and to about 0.03 electron. In our tests such counts followed large changes of a gradient, but not always those of about 10%.", "Where the asymmetry is near 1, Vzz's sign and axis say little.", "The remaining notes are on the crystal's structure and ground state.", "Its volume ends 6% smaller than in the measured structure from which it began. The calculation leaves out thermal and zero-point expansion."]}, "run_times": {"this_property": ["r²SCAN+rVV10 single point with electric field gradients (54 atoms, 90 k-points): 22 s on 16 vCPUs (AMD EPYC).", "r²SCAN+rVV10 single point (54 atoms, 90 k-points): 32 s on 16 vCPUs (AMD EPYC).", "Together these used 14 vCPU-minutes."]}}